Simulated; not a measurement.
{"formula": "LuOI", "space_group": "P4/nmm", "property": "Seebeck coefficient against doping and temperature", "of": {"carriers": "holes"}, "method": {"name": "Boltzmann equation at a constant relaxation time, on r²SCAN's bands with spin–orbit coupling and without rVV10", "program": "The DFT code and BoltzTraP2 26.3.1", "known_error": "In our only tests with gaps over 1 eV in r²SCAN, on three oxides and TiCoSb, whose gaps reach 2.2 eV, it fell short of all 14 measured coefficients, typically by a third. Our checks add no k-points between the lines that a note describes, so a value can occasionally be off by several times what they show, above all where many bands cross near an edge, as in a supercell."}, "notes": ["Each mass is that of one parabolic band with as many holes and the same conductivity or Seebeck coefficient.", "The values without an axis are for grains of all orientations side by side.", "While one sign of carrier conducts, the coefficient depends on how the relaxation time changes with energy, and not on its length. The second set of values has scattering in proportion to the density of states, which in doped crystals missed measurements by more, nearly always falling short, and sometimes had the wrong sign.", "Doping only moves the Fermi level in the static crystal's bands, which is crude at 10²¹ per cm³. Phonon drag and polarons are left out, and whether the crystal can be so doped or so heated isn't calculated.", "The remaining notes are on the crystal's structure and ground state.", "The gap in r²SCAN+rVV10 is typically 20 to 30% too narrow, by our tests.", "With spin–orbit coupling a gap in r²SCAN+rVV10 is usually too narrow, so it needn't be nearer the real one than the gap without."], "caution": "Some of these results are doubtful; see the notes after them.", "structure": {"origin_choice": 2, "cell": {"a": 3.842, "c": 9.159}, "sites": [["Lu", "2c", 0.25, 0.25, 0.116], ["O", "2a", 0.75, 0.25, 0], ["I", "2c", 0.25, 0.25, 0.6788]], "relaxed_in": "r²SCAN+rVV10", "starting_structure": "a measured one from the Crystallography Open Database"}, "values": {"net_doping_per_cm3": [1e+18, 1e+19, 1e+20, 1e+21], "seebeck_coefficient_microvolt_per_K": {"300 K": [609, 419, 262, 113], "600 K": [748, 550, 355, 168], "900 K": [791, 592, 395, 199]}, "seebeck_coefficient_with_scattering_by_density_of_states_microvolt_per_K": {"300 K": [428, 235, 82, 78], "600 K": [608, 412, 230, 124], "900 K": [707, 510, 318, 163]}, "seebeck_coefficient_by_axis_microvolt_per_K": {"a": {"300 K": [611, 420, 264, 116], "600 K": [751, 553, 358, 170], "900 K": [793, 595, 397, 201]}, "c": {"300 K": [595, 404, 244, 91], "600 K": [720, 522, 326, 139], "900 K": [761, 563, 365, 171]}}, "conductivity_over_relaxation_time_1e18_per_ohm_m_s": {"300 K": [0.038, 0.38, 3.6, 34], "600 K": [0.034, 0.34, 3.4, 32], "900 K": [0.032, 0.32, 3.1, 30]}, "conductivity_over_relaxation_time_by_axis_1e18_per_ohm_m_s": {"a": {"300 K": [0.051, 0.51, 4.9, 47], "600 K": [0.046, 0.46, 4.6, 45], "900 K": [0.044, 0.44, 4.4, 43]}, "c": {"300 K": [0.011, 0.11, 1.1, 8.7], "600 K": [0.0085, 0.085, 0.83, 7.2], "900 K": [0.0069, 0.069, 0.68, 6.1]}}, "fermi_level_below_the_valence_band_top_eV": {"300 K": [-0.09, -0.03, 0.04, 0.14], "600 K": [-0.27, -0.16, -0.03, 0.11], "900 K": [-0.49, -0.31, -0.13, 0.08]}, "conductivity_mass_in_electron_masses": {"300 K": [0.74, 0.75, 0.78, 0.83], "600 K": [0.83, 0.83, 0.84, 0.87], "900 K": [0.89, 0.89, 0.9, 0.93]}, "seebeck_mass_in_electron_masses": {"300 K": [2.5, 2.6, 3.5, 4.2], "600 K": [3.6, 3.6, 3.7, 3.6], "900 K": [3.3, 3.3, 3.3, 3.2]}, "highest_power_factor_over_relaxation_time_1e10_W_per_m_K2_s": {"300 K": 46, "600 K": 91, "900 K": 120}, "doping_at_that_power_factor_per_cm3": {"300 K": 7e+20, "600 K": 1e+21, "900 K": 1e+21}, "seebeck_coefficient_at_that_power_factor_microvolt_per_K": {"300 K": 140, "600 K": 168, "900 K": 199}, "gap_of_these_bands_eV": 3.47}, "ground_state": {"method": "r²SCAN+rVV10", "program": "dft", "energy_above_hull_meV_per_atom": 0, "magnetic_order": "none"}, "notes_on_the_results": {"notes": ["The bands have a gap of 3.47 eV, against a gap of 3.68 eV without spin–orbit coupling.", "Within 0.3 eV of their top, the valence bands have maxima at Γ (one valley), at a point near k = (0.32, 0, 0) (4 valleys, 0.08 eV lower), at R (2 valleys, 0.15 eV lower), at Γ (one valley, 0.21 eV lower) and further off at other points. Here k is in the reciprocal axes of the conventional cell. Valleys with a barrier of under 15 meV between them count as one. Where two bands cross, the interpolation can make the crossing look like a valley.", "The sums count the calculated bands' states within 1.2 eV of the band edges, with BoltzTraP2's limit on the Fermi function's argument (fd._FD_XMAX) set to 60. For the second set, our script finds the mean squared velocity at each energy in bins of 0.005 meV, on up to eight randomly shifted k-meshes.", "BoltzTraP2 interpolated the bands from 656 k-points that symmetry leaves distinct, and misses further points near the edges by about 1 meV. The crystal's lattice planes lie up to 9.2 Å apart, so each k-point near a band edge was put on a line of 12 across the zone, at right angles to those planes. As a check, the sums were repeated with lines of half as many, and with a Fourier series that is smoother from one line to the next, each time with other random shifts. That changes the given tables of Seebeck coefficients and conductivities by 1% or less, with a coefficient's size taken as at least 86 μV/K and at most 500.", "The highest power factor is sought among the dopings of 10¹⁷ to 10²¹ per cm³ that give the coefficient the carriers' own sign, and leave the Fermi level within 0.5 eV of the gap. At 600 and 900 K it is still rising at one of those limits."]}, "run_times": {"this_property": ["r²SCAN single point, 2 runs (6 atoms): 4 s (72 k-points) and 9 s (294 k-points) on 4 vCPUs (AMD EPYC).", "r²SCAN single point with band energies, 2 runs (6 atoms, 72 k-points): 7 s (bands at 20 k-points) and 8 s (bands at 65 k-points) on 4 vCPUs (AMD EPYC).", "r²SCAN+SOC single point with band energies, 3 runs (6 atoms, 72 k-points): from 8 s (bands at 40 k-points) to 26 s (bands at 229 k-points) on 16 vCPUs (AMD EPYC), summing to 56 s.", "r²SCAN+SOC single point with band energies, 2 runs (6 atoms, 72 k-points): 39 s (bands at 138 k-points) and 41 s (bands at 137 k-points) on 4 vCPUs (Intel Xeon).", "BoltzTraP2, band interpolation and Boltzmann transport, 3 runs (6 atoms, 7 bands): from 12 s (656 irreducible k-points) to 15 s (486 irreducible k-points) on 4 vCPUs (AMD EPYC), summing to 39 s.", "BoltzTraP2, band interpolation and search for valleys (6 atoms, 7 bands, 387 irreducible k-points): 3 s on 4 vCPUs (Intel Xeon).", "Together these used 25 vCPU-minutes."]}}